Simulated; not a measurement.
{"material": "amorphous SiO₂/largely crystalline HfO₂ with an oxide layer of 75% Ce and 25% Nb", "family": "dipole layers between amorphous silica and largely crystalline hafnia", "design": {"dopant": "Nb", "codopant": "Ce", "share": 75}, "added_cations_1e14_per_cm2": {"Ce": 5.44, "Nb": 1.81}, "method": "Learned potentials made this structure. NEP89 quenched the two films, and PET-MAD relaxed them, and then, with every mass set to 25 u, melted the middle of the stack at 5000 K, held it at 3200 K for 4.5 ps, cooled it to 1400 K in 9 ps and then to 100 K, and relaxed it. r²SCAN at 500 eV (PAW, Γ point, dipole correction) then relaxed it for up to 12 steps, towards 0.12 eV/Å. Atoms tagged 0 stayed where the potentials put them, and those tagged 2 moved as one body. The undoped stacks' and crystalline oxides' values were calculated beforehand in the DFT code, with the same PAW files. A threshold shift is the vacuum step of a blank, which is the same stack with a layer of HfO₂, less this stack's.", "check_against_measurements": "This method missed its check: for six elements, differences between mean shifts were 0.32 V off, where 0.25 was allowed and predicting no change gives 0.44. That supports a large change's direction, and not its size. The other quantities are unchecked. No measured shift was compared for Ce. No measured shift was compared for Nb.", "limits": "There is no silicon channel, gate metal or fixed charge, and the layer was put at the interface by hand. The potentials have no explicit long-range electrostatics. PET-MAD's energies favour large dipoles more than r²SCAN's do, so it probably exaggerates differences between layers. The slab's free faces can set its gap. The melt's height is fixed by an assumed volume for each oxide, which the added thickness mostly repeats.", "note": "This is one small glass. Its step scatters from glass to glass by 0.6 to 1.2 V, depending on the layer, so only the mean of many is a prediction. A state's shares are as the DFT code divides it among the atoms, and another division would give other shares.", "zero_of_the_shifts": "The blank only adds HfO₂ to HfO₂, which should shift nothing, yet its vacuum step lies 0.26 ± 0.05 V from that of the stack with no layer, for an unknown cause. So the zero of these shifts is unsure by about that much, and those from the blank were mostly more negative than the measured ones.", "threshold_shift_of_all_cells_V": {"mean": -0.548, "standard_error": 0.058, "cells": 121, "mean_from_the_stack_with_no_layer": -0.285}, "r2SCAN": {"vacuum_step_hafnia_less_silica_eV": -0.42, "slab_gap_eV": 1.126, "highest_filled_state_shares": {"O": 0.95, "Si": 0.0, "Hf": 0.05, "Ce": 0.01, "Nb": 0.0}, "lowest_empty_state_shares": {"O": 0.04, "Si": 0.0, "Hf": 0.0, "Ce": 0.96, "Nb": 0.0}, "threshold_shift_V": -1.202, "largest_force_left_eV_per_angstrom": 0.081, "dopants": {"Ce": {"effective_coordination_number": 5.0, "oxygen_bond_angstrom": 2.231, "share_of_its_oxygens_on_Si": 0.24, "share_of_its_oxygens_on_Hf": 0.64}, "Nb": {"effective_coordination_number": 5.75, "oxygen_bond_angstrom": 1.98, "share_of_its_oxygens_on_Si": 0.0, "share_of_its_oxygens_on_Hf": 0.92}}, "Si_O_Si_bridges": 45, "oxygens_on_one_Si": 6, "O_O_bonds": 0}, "structure_from_the_learned_potentials": {"cell_angstrom": [10.5, 10.5, 29.0], "elements": "O Si O Si O O O Si Si Si Si O O O O O O O Si O O O O O O O O Si Si O O O Si Si Si Si O O O O O Si O Si Si O O Si O O O Si Si Si O O Si O O O O O O O O O O Si Si O O Si O O O O Hf O Hf O Hf O O O O O O O Hf O O O O Hf O Hf Hf Hf Hf Hf O O O O O O O O Hf Hf O O O O O O O O Hf Hf O O Hf O Hf O O Hf O Hf O Hf O O Hf O Hf O Hf Hf O Hf O O O O Ce Ce Ce O Ce O O Ce O O O O O O Nb O O O O O O Nb Ce", "tags": "1110001101110111100011001101110100101100111100011110000000010000010000011221121111111212211212212211222212111121112221121222222221121121221211221111111111111111111111111", "positions_angstrom": [[0.643, 5.564, 11.63], [3.636, 1.47, 12.01], [6.237, 2.873, 9.257], [8.991, 2.382, 6.128], [5.299, 9.043, 7.027], [9.316, 6.219, 5.042], [7.062, 9.802, 11.466], [8.102, 0.537, 11.528], [4.609, 7.704, 7.61], [2.092, 5.442, 10.954], [4.35, 4.216, 12.649], [3.692, 8.945, 11.387], [9.418, 9.768, 7.389], [7.586, 4.373, 14.517], [7.051, 5.366, 9.502], [2.722, 6.842, 10.43], [4.491, 5.003, 9.278], [3.86, 3.095, 7.915], [1.38, 1.75, 6.487], [6.755, 5.609, 5.034], [3.654, 2.778, 12.925], [4.715, 7.843, 9.187], [10.026, 8.776, 5.041], [5.055, 3.831, 5.775], [5.558, 4.173, 11.499], [8.161, 1.358, 10.103], [8.08, 2.36, 7.482], [4.198, 7.514, 10.666], [9.6, 5.916, 11.277], [8.464, 5.182, 12.107], [10.437, 7.407, 7.239], [7.866, 1.462, 12.845], [5.292, 5.45, 5.708], [2.692, 6.386, 6.059], [2.695, 0.934, 9.185], [8.342, 5.941, 8.667], [5.008, 0.739, 12.316], [9.584, 5.659, 9.655], [0.071, 2.704, 6.4], [8.96, 0.892, 5.423], [2.044, 4.427, 9.658], [2.247, 9.696, 11.388], [9.317, 7.496, 11.66], [10.095, 8.828, 11.225], [9.948, 10.167, 5.891], [8.339, 5.241, 7.227], [8.464, 3.611, 5.209], [7.298, 1.718, 8.773], [5.109, 7.638, 14.137], [1.071, 8.761, 11.987], [2.418, 5.252, 19.014], [4.161, 2.634, 6.393], [5.199, 0.071, 7.542], [8.218, 5.172, 5.608], [0.951, 0.298, 5.888], [2.693, 2.35, 5.721], [10.4, 7.28, 5.608], [2.547, 5.174, 7.152], [3.906, 0.121, 8.52], [10.313, 8.708, 9.628], [8.208, 7.57, 8.508], [5.4, 6.366, 7.075], [3.919, 6.022, 5.024], [6.625, 0.3, 8.249], [1.715, 1.569, 8.05], [1.835, 10.29, 9.96], [4.995, 1.237, 6.416], [9.597, 8.398, 8.239], [3.162, 4.442, 8.48], [3.12, 7.67, 6.953], [1.366, 6.71, 5.207], [5.867, 4.337, 9.876], [3.537, 3.299, 15.924], [1.82, 9.679, 23.971], [1.821, 6.181, 23.976], [8.231, 2.956, 19.737], [3.984, 4.273, 19.819], [1.819, 2.678, 23.972], [7.649, 2.453, 14.594], [5.473, 9.689, 20.256], [3.989, 0.959, 19.817], [0.105, 6.192, 20.411], [2.96, 2.602, 20.021], [10.061, 4.998, 17.829], [4.951, 6.163, 20.273], [4.225, 4.431, 21.962], [8.229, 8.147, 17.779], [9.475, 4.437, 21.961], [2.971, 7.93, 23.547], [7.953, 0.972, 18.204], [7.243, 4.156, 17.301], [9.479, 7.929, 21.962], [9.171, 6.87, 15.772], [2.968, 0.929, 23.544], [6.746, 0.932, 22.158], [10.48, 0.884, 16.366], [0.385, 9.679, 22.442], [5.636, 6.181, 22.446], [4.261, 8.018, 19.822], [6.813, 9.719, 18.46], [9.472, 0.936, 21.959], [1.5, 4.431, 22.157], [9.512, 9.683, 23.91], [9.51, 2.684, 23.912], [2.894, 8.031, 18.263], [9.513, 6.181, 23.918], [6.714, 9.476, 16.246], [8.262, 6.1, 19.389], [9.347, 7.853, 19.784], [8.219, 5.924, 17.344], [6.75, 4.432, 22.156], [1.606, 1.088, 15.3], [0.117, 2.692, 20.332], [8.218, 9.618, 19.939], [4.222, 0.93, 21.962], [7.072, 6.18, 23.975], [4.262, 9.682, 23.92], [2.807, 0.558, 18.104], [6.659, 2.602, 18.528], [8.217, 0.931, 23.544], [2.868, 9.669, 20.158], [4.262, 6.178, 23.915], [8.222, 7.93, 23.546], [1.505, 7.93, 22.156], [2.968, 4.428, 23.546], [7.069, 2.683, 23.973], [6.752, 7.929, 22.158], [5.632, 2.682, 22.446], [7.071, 9.68, 23.972], [9.324, 1.06, 19.823], [7.645, 8.23, 13.923], [5.633, 9.68, 22.447], [5.539, 2.608, 20.292], [1.156, 9.566, 16.765], [0.382, 2.681, 22.443], [5.997, 2.345, 15.712], [8.22, 4.431, 23.545], [1.496, 0.93, 22.155], [9.708, 4.457, 19.813], [0.384, 6.182, 22.446], [0.17, 0.772, 18.346], [5.342, 4.453, 16.174], [4.227, 7.936, 21.965], [4.259, 2.68, 23.914], [2.43, 0.415, 12.459], [3.103, 5.075, 12.138], [6.944, 6.057, 13.433], [1.751, 9.322, 14.738], [4.614, 7.798, 16.235], [3.909, 5.852, 16.671], [3.824, 1.413, 16.221], [5.405, 7.102, 11.629], [6.47, 6.321, 16.071], [5.665, 9.285, 12.962], [3.837, 9.856, 15.113], [9.549, 10.266, 11.667], [5.513, 8.137, 18.252], [4.929, 3.76, 18.101], [0.223, 9.725, 20.285], [3.293, 1.834, 10.431], [1.518, 9.614, 18.729], [5.388, 0.897, 18.223], [2.237, 7.522, 15.477], [0.377, 7.942, 18.494], [9.192, 2.192, 15.698], [9.608, 9.87, 15.296], [5.038, 4.766, 13.991], [8.305, 8.563, 15.661], [1.622, 6.25, 17.472]]}, "structure_after_r2SCAN": {"cell_angstrom": [10.5, 10.5, 29.0], "elements": "O Si O Si O O O Si Si Si Si O O O O O O O Si O O O O O O O O Si Si O O O Si Si Si Si O O O O O Si O Si Si O O Si O O O Si Si Si O O Si O O O O O O O O O O Si Si O O Si O O O O Hf O Hf O Hf O O O O O O O Hf O O O O Hf O Hf Hf Hf Hf Hf O O O O O O O O Hf Hf O O O O O O O O Hf Hf O O Hf O Hf O O Hf O Hf O Hf O O Hf O Hf O Hf Hf O Hf O O O O Ce Ce Ce O Ce O O Ce O O O O O O Nb O O O O O O Nb Ce", "tags": "1110001101110111100011001101110100101100111100011110000000010000010000011221121111111212211212212211222212111121112221121222222221121121221211221111111111111111111111111", "positions_angstrom": [[0.644, 5.472, 11.632], [3.653, 1.397, 11.935], [6.238, 2.858, 9.228], [8.991, 2.382, 6.128], [5.299, 9.043, 7.027], [9.316, 6.219, 5.042], [7.091, 9.68, 11.307], [8.102, 0.429, 11.442], [4.609, 7.704, 7.61], [2.083, 5.355, 10.941], [4.362, 4.117, 12.599], [3.679, 8.831, 11.409], [9.418, 9.768, 7.389], [7.559, 4.188, 14.367], [7.054, 5.354, 9.49], [2.712, 6.756, 10.425], [4.492, 5.0, 9.271], [3.86, 3.095, 7.915], [1.38, 1.75, 6.487], [6.755, 5.609, 5.034], [3.721, 2.664, 12.9], [4.673, 7.848, 9.181], [10.026, 8.776, 5.041], [5.055, 3.831, 5.775], [5.566, 4.107, 11.459], [8.188, 1.333, 10.076], [8.08, 2.36, 7.482], [4.191, 7.425, 10.644], [9.62, 5.839, 11.24], [8.481, 5.075, 12.029], [10.437, 7.407, 7.239], [7.812, 1.273, 12.796], [5.292, 5.45, 5.708], [2.692, 6.386, 6.059], [2.681, 0.913, 9.169], [8.342, 5.941, 8.667], [5.029, 0.638, 12.117], [9.608, 5.634, 9.614], [0.071, 2.704, 6.4], [8.96, 0.892, 5.423], [2.027, 4.369, 9.631], [2.265, 9.626, 11.334], [9.353, 7.414, 11.638], [10.104, 8.758, 11.205], [9.948, 10.167, 5.891], [8.339, 5.241, 7.227], [8.464, 3.611, 5.209], [7.305, 1.708, 8.764], [5.17, 7.511, 13.976], [1.089, 8.694, 11.944], [2.5, 4.986, 18.791], [4.161, 2.634, 6.393], [5.199, 0.071, 7.542], [8.218, 5.172, 5.608], [0.951, 0.298, 5.888], [2.693, 2.35, 5.721], [10.4, 7.28, 5.608], [2.547, 5.174, 7.152], [3.906, 0.121, 8.52], [10.341, 8.663, 9.615], [8.208, 7.57, 8.508], [5.4, 6.366, 7.075], [3.919, 6.022, 5.024], [6.625, 0.3, 8.249], [1.715, 1.569, 8.05], [1.86, 10.216, 9.91], [4.995, 1.237, 6.416], [9.597, 8.398, 8.239], [3.162, 4.442, 8.48], [3.12, 7.67, 6.953], [1.366, 6.71, 5.207], [5.874, 4.319, 9.848], [3.617, 3.138, 15.716], [1.934, 9.434, 23.741], [1.935, 5.936, 23.745], [8.336, 2.743, 19.472], [4.066, 4.025, 19.61], [1.932, 2.434, 23.741], [7.734, 2.293, 14.522], [5.578, 9.448, 20.038], [4.097, 0.716, 19.614], [0.213, 5.962, 20.17], [3.058, 2.348, 19.798], [10.159, 4.813, 17.581], [5.044, 5.914, 20.037], [4.339, 4.187, 21.732], [8.328, 7.952, 17.537], [9.589, 4.192, 21.73], [3.085, 7.685, 23.317], [8.057, 0.743, 17.976], [7.313, 3.986, 17.111], [9.592, 7.684, 21.732], [9.193, 6.678, 15.478], [3.081, 0.685, 23.314], [6.86, 0.687, 21.928], [10.56, 0.688, 16.185], [0.499, 9.434, 22.212], [5.75, 5.936, 22.216], [4.367, 7.766, 19.605], [6.904, 9.505, 18.28], [9.586, 0.691, 21.729], [1.614, 4.187, 21.927], [9.625, 9.438, 23.68], [9.623, 2.439, 23.681], [2.989, 7.802, 18.05], [9.627, 5.936, 23.687], [6.753, 9.293, 16.042], [8.365, 5.888, 19.151], [9.464, 7.622, 19.577], [8.328, 5.72, 17.118], [6.864, 4.188, 21.926], [1.69, 0.897, 15.137], [0.217, 2.463, 20.087], [8.33, 9.394, 19.72], [4.335, 0.686, 21.731], [7.186, 5.936, 23.744], [4.376, 9.437, 23.689], [2.899, 0.307, 17.897], [6.747, 2.371, 18.289], [8.331, 0.687, 23.313], [2.966, 9.419, 19.952], [4.376, 5.934, 23.685], [8.335, 7.685, 23.316], [1.619, 7.686, 21.925], [3.082, 4.184, 23.315], [7.183, 2.438, 23.742], [6.866, 7.685, 21.927], [5.746, 2.437, 22.215], [7.185, 9.435, 23.742], [9.417, 0.851, 19.606], [7.658, 8.119, 13.736], [5.747, 9.435, 22.216], [5.648, 2.364, 20.061], [1.233, 9.337, 16.54], [0.496, 2.437, 22.212], [6.089, 2.135, 15.617], [8.333, 4.187, 23.315], [1.61, 0.686, 21.925], [9.816, 4.227, 19.591], [0.498, 5.937, 22.216], [0.282, 0.527, 18.154], [5.408, 4.282, 16.016], [4.341, 7.692, 21.734], [4.373, 2.436, 23.684], [2.452, 0.346, 12.395], [3.09, 4.945, 12.108], [6.961, 5.954, 13.348], [1.848, 9.128, 14.564], [4.702, 7.639, 16.068], [4.011, 5.674, 16.557], [3.892, 1.243, 16.059], [5.424, 6.98, 11.54], [6.55, 6.16, 15.858], [5.72, 9.218, 12.866], [3.946, 9.715, 14.904], [9.563, 10.198, 11.634], [5.632, 7.899, 18.058], [4.996, 3.497, 17.891], [0.338, 9.462, 20.061], [3.235, 1.837, 10.401], [1.616, 9.375, 18.536], [5.483, 0.654, 18.015], [2.364, 7.306, 15.287], [0.469, 7.71, 18.248], [9.339, 2.072, 15.548], [9.647, 9.713, 15.117], [5.044, 4.699, 13.919], [8.361, 8.39, 15.485], [1.736, 6.019, 17.245]]}, "run_times": ["melt and quench of 2 cells with the learned potential PET-MAD, 64 runs (169 atoms): 2,095 to 5,695 s each on 4 vCPUs (AMD EPYC, Intel Xeon).", "r²SCAN relaxation, 127 runs (169 atoms): 546 to 6,864 s each on 16 vCPUs (AMD EPYC, Intel Xeon).", "HSE06 single point, 4 runs (169 atoms): 672 to 1,962 s each on 16 vCPUs (AMD EPYC, Intel Xeon).", "r²SCAN relaxation, with no result as it passed its time limit: 21,604 s on 16 vCPUs (Intel Xeon)."]}